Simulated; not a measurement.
{"formula": "La2Cu3In", "space_group": "Fmmm", "property": "electric field gradients and quadrupole couplings", "method": {"name": "r²SCAN", "program": "dft", "known_error": "In our tests on 74 crystals, 83 quadrupole couplings of various elements lay typically 10% from the measured ones, and within 25% four times in five, though small ones can be far off."}, "notes": ["The gradients are for atoms at rest. Vzz is the tensor's principal value of largest size. A coupling is the size of eQVzz/h, for the isotope's tabulated quadrupole moment Q (Stone, IAEA, INDC(NDS)-0833, 2021). A site's number counts its element's sites in the structure's order.", "Spin–orbit coupling is left out, which can move the gradients at and beside In. In our tests it moved some heavy elements' by next to nothing, and Bi's in Bi₂Se₃ by over half."], "caution": "Some of these results are doubtful; see the notes after them.", "structure": {"cell": {"a": 8.075, "b": 8.947, "c": 15.435}, "sites": [["La", "8f", 0.25, 0.25, 0.25], ["La", "8g", 0.2313, 0, 0], ["Cu", "8i", 0, 0, 0.1625], ["Cu", "16m", 0, 0.2428, 0.0804], ["In", "8i", 0, 0, 0.3365]], "relaxed_in": "r²SCAN", "starting_structure": "a calculated one from the Alexandria database"}, "values": {"sites": {"La1": {"Vzz_1e21_V_per_m2": 3.56, "asymmetry": 0.17, "isotope": "139La", "quadrupole_coupling_size_MHz": 17.7, "highest_NQR_line_MHz": 3.79}, "La2": {"Vzz_1e21_V_per_m2": 5.5, "asymmetry": 0.24, "isotope": "139La", "quadrupole_coupling_size_MHz": 27.4, "highest_NQR_line_MHz": 5.84}, "Cu1": {"Vzz_1e21_V_per_m2": 5.68, "asymmetry": 0.08, "Vzz_axis": "along a", "isotope": "63Cu", "quadrupole_coupling_size_MHz": 30.2, "highest_NQR_line_MHz": 15.1}, "Cu2": {"Vzz_1e21_V_per_m2": 6.68, "asymmetry": 0.17, "Vzz_axis": "along a", "isotope": "63Cu", "quadrupole_coupling_size_MHz": 35.5, "highest_NQR_line_MHz": 17.8}, "In": {"Vzz_1e21_V_per_m2": 5.47, "asymmetry": 0.77, "isotope": "115In", "quadrupole_coupling_size_MHz": 102, "highest_NQR_line_MHz": 16.2}}}, "ground_state": {"method": "r²SCAN", "program": "dft", "energy_above_hull_meV_per_atom": 87, "magnetic_order": "none"}, "notes_on_the_results": {"notes": ["By Löwdin's projections, Cu1's d orbitals hold 9.73 electrons, and dxy + dx²−y² − (dxz + dyz)/2 − dz² is −0.02, with z along the axis of Vzz; Cu2's d orbitals hold 9.73 electrons, and dxy + dx²−y² − (dxz + dyz)/2 − dz² is −0.01, with z along the axis of Vzz. These counts move charge from anions to cations, so they compare only between sites with like neighbours, and to about 0.03 electron. A positive imbalance makes Vzz more positive, but uneven p orbitals, which aren't counted, often outweigh it.", "At La1, La2 and In, a coarser mesh of k-points may change the gradient by up to a quarter, or by 0.04 × 10²¹ V/m² where it is small."]}, "run_times": {"this_property": ["r²SCAN single point with electric field gradients, 2 runs (12 atoms): 33 s (360 k-points) and 50 s (720 k-points) on 16 vCPUs (Intel Xeon).", "r²SCAN single point (12 atoms, 360 k-points): 14 s on 16 vCPUs (AMD EPYC).", "Together these used 26 vCPU-minutes."]}}